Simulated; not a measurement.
{"formula": "La3SbPN", "space_group": "P2_1/m", "property": "Bader charges", "method": {"name": "r²SCAN+rVV10, with Bader's analysis of the density", "program": "our DFT code", "known_error": "In our tests on over 100 crystals, our DFT code's and VASP's mean charges of an element differed by 0.01 e in the median, and by about 0.3 e at most, in perchlorates, where our DFT code's match a calculation with all the electrons."}, "notes": ["Sites are numbered by element in the order of the structure's list, and are given only where an element's atoms differ by 0.05 e or more.", "A Bader charge is not an oxidation state: in a salt it's usually smaller, and in an alloy it also counts how the atoms share the space.", "Our own script averages the atoms' charges, and gives any maximum of the density on a bond between two like atoms of a non-metal or metalloid to those atoms.", "Electrons between the atoms, as in an electride, count as an atom's unless the density has a maximum there.", "The values leave out spin–orbit coupling."], "caution": "The crystal's structure or ground state is in some doubt; see the notes after the results.", "values": {"mean_charges_e": {"La": 1.69, "Sb": -1.7, "P": -1.72, "N": -1.66}, "charges_of_unlike_sites_e": {"La1": 1.62, "La2": 1.78, "La3": 1.68}, "mean_basin_volumes_Å3": {"La": 25.3, "Sb": 53.8, "P": 34.2, "N": 16.9}}, "structure": {"cell": {"a": 8.944, "b": 4.352, "c": 9.566, "beta": 103.56}, "sites": [["La", "2e", 0.0646, 0.25, 0.3372], ["La", "2e", 0.334, 0.25, 0.9772], ["La", "2e", 0.6023, 0.25, 0.3409], ["Sb", "2e", 0.6945, 0.25, 0.7307], ["P", "2e", 0.1582, 0.25, 0.644], ["N", "2e", 0.5893, 0.25, 0.1045]], "relaxed_in": "r²SCAN+rVV10", "starting_structure": "a calculated one from the Alexandria database"}, "ground_state": {"method": "r²SCAN+rVV10", "program": "our DFT code", "energy_above_hull_meV_per_atom": 108, "magnetic_order": "none"}, "notes_on_the_results": {"notes": ["The remaining notes are on the crystal's structure and ground state.", "The ground state's bands, in r²SCAN+rVV10, touch or overlap only slightly, and that functional can close a real gap."]}, "run_times": {"this_property": ["Our DFT code, r²SCAN+rVV10 single point with Bader charges (12 atoms, 252 k-points): 19 s on 16 vCPUs (AMD EPYC)."]}}